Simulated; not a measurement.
{"material": "amorphous SiO₂/largely crystalline HfO₂ with an oxide layer of 75% Lu and 25% Ho", "family": "dipole layers between amorphous silica and largely crystalline hafnia", "design": {"dopant": "Ho", "codopant": "Lu", "share": 75}, "added_cations_1e14_per_cm2": {"Ho": 1.81, "Lu": 5.44}, "method": "Learned potentials made this structure. NEP89 quenched the two films, and PET-MAD relaxed them, and then, with every mass set to 25 u, melted the middle of the stack at 5000 K, held it at 3200 K for 4.5 ps, cooled it to 1400 K in 9 ps and then to 100 K, and relaxed it. r²SCAN in our DFT code at 500 eV (PAW, Γ point, dipole correction) then relaxed it for up to 12 steps, towards 0.12 eV/Å. Atoms tagged 0 stayed where the potentials put them, and those tagged 2 moved as one body. The undoped stacks' and crystalline oxides' values were calculated beforehand in our DFT code, with the same PAW files. A threshold shift is the vacuum step of a blank, which is the same stack with a layer of HfO₂, less this stack's. The learned potential is poor for open 4f shells, so it melted Y in place of Ho, and only the DFT relaxation tells the two apart. There Ho is trivalent, with its 4f electrons held in the core, so their levels are left out of the gap.", "check_against_measurements": "This method missed its check: for six elements, differences between mean shifts were 0.32 V off, where 0.25 was allowed and predicting no change gives 0.44. That supports a large change's direction, and not its size. The other quantities are unchecked. No measured shift was compared for Ho. No measured shift was compared for Lu.", "limits": "There is no silicon channel, gate metal or fixed charge, and the layer was put at the interface by hand. The potentials have no explicit long-range electrostatics. PET-MAD's energies favour large dipoles more than r²SCAN's do, so it probably exaggerates differences between layers. The slab's free faces can set its gap. The melt's height is fixed by an assumed volume for each oxide, which the added thickness mostly repeats.", "note": "This is one small glass. Its step scatters from glass to glass by 0.6 to 1.2 V, depending on the layer, so only the mean of many is a prediction. A state's shares are as our DFT code divides it among the atoms, and another division would give other shares.", "caution": "Some of these results are doubtful; see the notes after them.", "zero_of_the_shifts": "The blank only adds HfO₂ to HfO₂, which should shift nothing, yet its vacuum step lies 0.26 ± 0.05 V from that of the stack with no layer, for an unknown cause. So the zero of these shifts is unsure by about that much, and those from the blank were mostly more negative than the measured ones. This layer's mean shift is negative from the blank and positive from the stack with no layer, so the calculation doesn't show which way it moves a threshold.", "threshold_shift_of_all_cells_V": {"mean": -0.136, "standard_error": 0.077, "cells": 128, "mean_from_the_stack_with_no_layer": 0.129}, "r2SCAN": {"vacuum_step_hafnia_less_silica_eV": -1.865, "slab_gap_eV": 4.152, "highest_filled_state_shares": {"Si": 0.03, "O": 0.92, "Hf": 0.0, "Lu": 0.05, "Ho": 0.0}, "lowest_empty_state_shares": {"Si": 0.0, "O": 0.4, "Hf": 0.6, "Lu": 0.0, "Ho": 0.0}, "threshold_shift_V": 1.244, "largest_force_left_eV_per_angstrom": 0.09, "dopants": {"Ho": {"effective_coordination_number": 5.18, "oxygen_bond_angstrom": 2.242, "share_of_its_oxygens_on_Si": 0.4, "share_of_its_oxygens_on_Hf": 0.8}, "Lu": {"effective_coordination_number": 5.03, "oxygen_bond_angstrom": 2.198, "share_of_its_oxygens_on_Si": 0.57, "share_of_its_oxygens_on_Hf": 0.57}}, "Si_O_Si_bridges": 39, "oxygens_on_one_Si": 19, "O_O_bonds": 0}, "structure_from_the_learned_potentials": {"cell_angstrom": [10.5, 10.5, 30.0], "elements": "Si O O Si Si O O O O Si O O O Si O Si O Si O O O O Si O Si Si Si Si O O Si O O O Si Si Si Si O O O O Si O O O Si O O O O O O O O Si O O O O O O O O O Si O Si O Si O Si O O O Hf O O Hf O Hf Hf Hf O O Hf Hf O Hf O O O Hf O Hf O O O O O Hf Hf O O Hf O Hf O O O O O O Hf Hf O O Hf O O O O O Hf O Hf O O O Hf O Hf O O O Hf Hf O O Hf O O O O Lu Lu O Lu Lu O O O O O O O O Ho Lu O Lu Ho O O", "tags": "01111010111010101101110001110011001101001000010100111111110111100010000121221121212121122221121111212221221111211112212212112222221221121211212111111111111111111111", "positions_angstrom": [[6.169, 8.598, 8.879], [6.959, 7.974, 15.251], [9.665, 3.2, 9.994], [10.076, 9.786, 10.708], [5.791, 4.111, 14.882], [3.147, 6.063, 7.12], [1.662, 7.478, 11.801], [7.966, 6.501, 6.376], [5.514, 8.441, 10.357], [6.744, 4.625, 12.003], [0.642, 5.684, 18.289], [3.481, 0.656, 8.539], [1.315, 2.862, 16.222], [1.668, 5.991, 7.81], [5.285, 9.61, 12.78], [1.436, 3.488, 6.511], [8.738, 9.54, 16.845], [2.437, 0.549, 14.006], [7.749, 8.847, 9.07], [6.542, 0.023, 15.751], [5.09, 0.729, 10.626], [0.376, 5.303, 11.014], [9.06, 3.06, 6.856], [9.16, 4.525, 7.501], [2.323, 1.757, 8.727], [9.695, 4.189, 11.278], [2.061, 9.024, 12.015], [1.736, 6.146, 10.871], [2.502, 4.258, 5.498], [5.231, 5.897, 5.72], [9.108, 8.137, 9.472], [6.085, 3.314, 11.418], [0.892, 1.212, 9.249], [1.892, 6.64, 9.29], [4.86, 9.639, 11.261], [7.7, 9.38, 15.537], [6.396, 6.218, 6.864], [3.82, 6.439, 15.474], [6.425, 4.864, 7.801], [9.197, 1.808, 7.89], [6.932, 4.573, 13.69], [5.918, 7.503, 7.719], [6.14, 3.351, 7.224], [2.119, 2.193, 7.175], [5.834, 2.175, 8.293], [2.979, 2.773, 9.806], [3.899, 4.96, 6.147], [3.262, 9.419, 11.041], [10.445, 3.09, 5.916], [4.702, 3.563, 6.475], [0.208, 8.715, 18.82], [0.787, 9.981, 11.731], [3.024, 5.295, 11.562], [8.239, 4.973, 11.448], [4.453, 4.126, 13.559], [4.206, 5.545, 12.705], [5.612, 5.849, 11.927], [9.235, 0.651, 10.443], [7.493, 2.953, 6.341], [8.841, 9.599, 14.393], [9.186, 8.434, 11.108], [10.39, 9.135, 9.203], [0.424, 0.682, 17.473], [9.209, 6.753, 8.708], [0.376, 6.528, 6.889], [5.028, 0.92, 8.958], [10.011, 3.336, 12.581], [9.854, 1.72, 9.372], [5.696, 10.062, 8.458], [9.309, 6.097, 7.259], [1.32, 4.409, 7.87], [0.321, 2.334, 17.399], [7.341, 10.159, 22.685], [7.044, 6.016, 18.801], [2.087, 2.423, 24.45], [5.591, 3.794, 22.975], [3.958, 0.833, 18.373], [5.116, 5.397, 15.704], [3.843, 6.378, 24.078], [1.98, 6.257, 20.553], [2.09, 3.793, 22.977], [5.56, 10.007, 19.129], [9.09, 9.045, 22.978], [5.485, 3.522, 20.801], [5.593, 5.233, 24.501], [8.945, 9.799, 18.89], [0.286, 7.444, 20.403], [7.339, 7.633, 22.493], [0.343, 6.38, 24.078], [0.338, 7.632, 22.493], [9.09, 7.674, 24.451], [5.565, 8.782, 20.842], [0.515, 6.431, 16.32], [5.592, 10.483, 24.5], [2.201, 4.804, 19.18], [6.948, 3.411, 18.529], [9.142, 6.292, 20.297], [9.208, 3.48, 20.701], [2.088, 7.673, 24.453], [2.091, 8.751, 20.802], [2.09, 9.044, 22.979], [7.342, 6.379, 24.077], [3.835, 7.632, 22.494], [5.494, 0.938, 20.499], [0.341, 1.13, 24.075], [0.34, 10.157, 22.687], [0.34, 2.191, 20.498], [5.431, 2.653, 15.616], [2.154, 3.57, 20.849], [9.065, 6.409, 17.0], [0.337, 2.381, 22.491], [0.682, 8.362, 15.866], [9.329, 2.967, 17.553], [7.445, 2.168, 16.693], [7.295, 7.32, 20.385], [9.09, 10.483, 24.501], [3.834, 2.381, 22.492], [5.519, 4.814, 19.235], [0.342, 4.909, 22.688], [2.091, 10.482, 24.502], [3.817, 3.439, 18.668], [5.588, 2.424, 24.446], [2.454, 5.759, 16.025], [3.824, 7.415, 20.397], [2.093, 5.231, 24.502], [3.841, 1.13, 24.076], [9.088, 2.424, 24.447], [3.841, 4.908, 22.688], [5.588, 7.674, 24.449], [9.091, 3.795, 22.975], [2.066, 1.008, 20.346], [7.341, 1.131, 24.074], [3.84, 10.157, 22.688], [9.033, 8.79, 20.803], [7.209, 8.753, 18.928], [5.59, 9.045, 22.977], [3.824, 2.097, 20.3], [7.336, 2.384, 22.49], [0.901, 0.908, 14.417], [10.322, 10.111, 15.566], [9.092, 5.233, 24.501], [5.53, 6.234, 20.752], [7.342, 4.91, 22.685], [3.839, 5.959, 18.854], [7.395, 2.155, 20.239], [10.294, 3.07, 14.54], [3.962, 8.747, 18.865], [4.096, 2.637, 11.553], [8.874, 4.954, 18.585], [7.25, 0.785, 18.396], [3.368, 0.454, 15.368], [1.026, 2.974, 18.729], [3.782, 6.65, 13.801], [2.49, 9.446, 13.542], [9.398, 0.912, 20.013], [8.964, 1.657, 15.488], [7.281, 4.109, 15.947], [3.559, 2.223, 16.673], [4.893, 9.364, 14.806], [3.019, 1.565, 12.952], [8.004, 6.015, 15.27], [2.118, 9.907, 18.859], [4.098, 7.893, 16.029], [10.09, 5.278, 14.933]]}, "structure_after_r2SCAN": {"cell_angstrom": [10.5, 10.5, 30.0], "elements": "Si O O Si Si O O O O Si O O O Si O Si O Si O O O O Si O Si Si Si Si O O Si O O O Si Si Si Si O O O O Si O O O Si O O O O O O O O Si O O O O O O O O O Si O Si O Si O Si O O O Hf O O Hf O Hf Hf Hf O O Hf Hf O Hf O O O Hf O Hf O O O O O Hf Hf O O Hf O Hf O O O O O O Hf Hf O O Hf O O O O O Hf O Hf O O O Hf O Hf O O O Hf Hf O O Hf O O O O Lu Lu O Lu Lu O O O O O O O O Ho Lu O Lu Ho O O", "tags": "01111010111010101101110001110011001101001000010100111111110111100010000121221121212121122221121111212221221111211112212212112222221221121211212111111111111111111111", "positions_angstrom": [[6.169, 8.598, 8.879], [6.835, 8.14, 15.183], [9.688, 3.228, 9.932], [10.069, 9.792, 10.698], [5.774, 4.236, 14.774], [3.147, 6.063, 7.12], [1.663, 7.513, 11.804], [7.966, 6.501, 6.376], [5.522, 8.46, 10.36], [6.737, 4.697, 11.878], [0.567, 5.889, 18.104], [3.481, 0.656, 8.539], [1.278, 3.01, 16.052], [1.668, 5.991, 7.81], [5.306, 9.668, 12.761], [1.436, 3.488, 6.511], [8.66, 9.696, 16.727], [2.379, 0.648, 13.955], [7.749, 8.847, 9.07], [6.441, 0.175, 15.71], [5.092, 0.754, 10.62], [0.359, 5.351, 11.001], [9.06, 3.06, 6.856], [9.16, 4.525, 7.501], [2.323, 1.757, 8.727], [9.672, 4.24, 11.188], [2.07, 9.06, 11.999], [1.718, 6.186, 10.861], [2.502, 4.258, 5.498], [5.231, 5.897, 5.72], [9.109, 8.139, 9.469], [6.1, 3.364, 11.326], [0.892, 1.212, 9.249], [1.892, 6.64, 9.29], [4.87, 9.669, 11.249], [7.595, 9.537, 15.449], [6.396, 6.218, 6.864], [3.766, 6.526, 15.364], [6.425, 4.864, 7.801], [9.197, 1.808, 7.89], [6.905, 4.688, 13.56], [5.918, 7.503, 7.719], [6.14, 3.351, 7.224], [2.119, 2.193, 7.175], [5.834, 2.175, 8.293], [2.972, 2.795, 9.781], [3.899, 4.96, 6.147], [3.274, 9.435, 11.026], [10.445, 3.09, 5.916], [4.702, 3.563, 6.475], [0.152, 8.952, 18.659], [0.792, 10.004, 11.703], [3.012, 5.334, 11.513], [8.224, 5.038, 11.308], [4.454, 4.218, 13.478], [4.213, 5.624, 12.606], [5.596, 5.91, 11.789], [9.232, 0.662, 10.445], [7.493, 2.953, 6.341], [8.716, 9.735, 14.282], [9.196, 8.431, 11.105], [10.38, 9.146, 9.195], [0.343, 0.866, 17.338], [9.209, 6.753, 8.708], [0.376, 6.528, 6.889], [5.028, 0.92, 8.958], [9.936, 3.371, 12.489], [9.854, 1.72, 9.372], [5.696, 10.062, 8.458], [9.309, 6.097, 7.259], [1.32, 4.409, 7.87], [0.279, 2.516, 17.241], [7.262, 10.404, 22.504], [6.978, 6.254, 18.623], [2.008, 2.668, 24.27], [5.512, 4.039, 22.795], [3.874, 1.092, 18.23], [5.052, 5.486, 15.624], [3.764, 6.623, 23.897], [1.906, 6.499, 20.36], [2.012, 4.038, 22.797], [5.484, 10.246, 18.967], [9.011, 9.29, 22.797], [5.402, 3.774, 20.623], [5.515, 5.478, 24.321], [8.884, 10.028, 18.749], [0.22, 7.676, 20.226], [7.26, 7.878, 22.313], [0.264, 6.625, 23.897], [0.259, 7.877, 22.313], [9.012, 7.919, 24.27], [5.481, 9.025, 20.668], [0.444, 6.577, 16.12], [5.514, 10.728, 24.32], [2.137, 5.045, 18.985], [6.894, 3.64, 18.374], [9.071, 6.54, 20.11], [9.142, 3.733, 20.521], [2.009, 7.918, 24.272], [2.012, 8.997, 20.631], [2.011, 9.289, 22.799], [7.264, 6.624, 23.896], [3.757, 7.877, 22.314], [5.422, 1.184, 20.329], [0.262, 1.375, 23.895], [0.262, 10.402, 22.507], [0.272, 2.439, 20.323], [5.409, 2.78, 15.51], [2.084, 3.826, 20.669], [9.005, 6.587, 16.798], [0.258, 2.626, 22.311], [0.584, 8.5, 15.665], [9.296, 3.18, 17.349], [7.374, 2.318, 16.554], [7.22, 7.551, 20.202], [9.012, 10.728, 24.321], [3.755, 2.626, 22.311], [5.449, 5.059, 19.046], [0.264, 5.154, 22.508], [2.013, 10.727, 24.321], [3.754, 3.681, 18.474], [5.509, 2.669, 24.266], [2.384, 5.846, 15.877], [3.746, 7.657, 20.211], [2.015, 5.476, 24.322], [3.762, 1.375, 23.895], [9.009, 2.669, 24.266], [3.762, 5.153, 22.507], [5.51, 7.919, 24.269], [9.012, 4.04, 22.795], [1.997, 1.255, 20.197], [7.263, 1.376, 23.894], [3.761, 10.402, 22.507], [8.959, 9.03, 20.635], [7.131, 8.994, 18.776], [5.511, 9.29, 22.796], [3.757, 2.344, 20.119], [7.257, 2.629, 22.31], [0.829, 1.012, 14.285], [10.217, 10.257, 15.425], [9.013, 5.478, 24.321], [5.457, 6.478, 20.568], [7.263, 5.155, 22.505], [3.771, 6.208, 18.682], [7.328, 2.398, 20.073], [10.18, 3.224, 14.452], [3.876, 9.009, 18.703], [4.105, 2.698, 11.509], [8.8, 5.165, 18.413], [7.215, 1.011, 18.266], [3.269, 0.598, 15.343], [0.99, 3.185, 18.549], [3.806, 6.743, 13.696], [2.5, 9.537, 13.517], [9.346, 1.155, 19.86], [8.869, 1.761, 15.362], [7.255, 4.27, 15.803], [3.496, 2.432, 16.523], [4.794, 9.468, 14.761], [3.016, 1.632, 12.906], [7.939, 6.201, 15.079], [2.035, 10.168, 18.728], [4.007, 7.97, 15.957], [10.02, 5.435, 14.742]]}, "notes_on_the_results": {"known_limit": "Where our DFT code holds a lanthanide's 4f shell in the core, it uses pslibrary's PAW files with an added f projector. That projector was set by agreement with VASP, so a repeat in VASP isn't wholly independent. "}, "run_times": ["melt and quench of 2 cells with the learned potential PET-MAD, 64 runs (164 atoms): 2,231 to 6,120 s each on 4 vCPUs (AMD EPYC, Intel Xeon).", "r²SCAN relaxation in our DFT code, 128 runs (164 atoms): 119 to 1,340 s each on 16 vCPUs (AMD EPYC, Intel Xeon).", "HSE06 single point in our DFT code, 4 runs (164 atoms): 562 to 1,025 s each on 16 vCPUs (AMD EPYC, Intel Xeon)."]}